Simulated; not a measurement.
{"formula": "NiAuSe2", "space_group": "P6_3/mmc", "property": "electric field gradients and quadrupole couplings", "method": {"name": "r²SCAN", "program": "our DFT code", "known_error": "In our tests on 74 crystals, none a known magnet or with a U, 83 quadrupole couplings lay typically 10% from the measured ones, but small ones can be far off, and in four salts with nearly degenerate d orbitals Fe's Mössbauer splittings were mostly 1.6 to 3 times too large."}, "notes": ["The gradients are for atoms at rest. Vzz is the tensor's principal value of largest size. A coupling is the size of eQVzz/h, for the isotope's tabulated quadrupole moment Q (Stone, IAEA, INDC(NDS)-0833, 2021). The gradients are calculated with harder PAW data than usual, which can change the gradients at elements other than Au by about a tenth.", "Spin–orbit coupling is left out, which can move the gradients at and beside Au. In our tests it moved some heavy elements' by next to nothing, and Bi's in Bi₂Se₃ by over half.", "The gradient at Ni is less sure than the known error says. In our repeats of gradients over 0.3 × 10²¹ V/m² that passed our other checks, our DFT code's and VASP's sizes differed by over a quarter at 17 of 48 sites of Ni and 12 of 44 of Ir, against 4% of all others.", "The gradients are those of the magnetic state, whose order, uneven filling of the orbitals or slight distortion can give a site a gradient or an asymmetry that the structure's symmetry forbids. Where it makes a site's atoms differ, the largest is given. An NQR line leaves out the hyperfine field of that order, which would split it.", "The remaining notes are on the crystal's structure and ground state.", "Without a U, r²SCAN can turn an insulating sulfide or selenide with moments into a metal, as r²SCAN did GaV₄S₈ in our tests, though most such metals had no gap in HSE06 either.", "r²SCAN can give a metal moments that are too large, or that the real one lacks, and can choose the wrong order."], "caution": "Some of these results are doubtful; see the notes after them.", "values": {"sites": {"Ni": {"Vzz_1e21_V_per_m2": 2.47, "asymmetry": 0.0, "isotope": "61Ni", "quadrupole_coupling_size_MHz": 9.69, "highest_NQR_line_MHz": 4.85}, "Se": {"Vzz_1e21_V_per_m2": 3.04, "asymmetry": 0.0}}}, "structure": {"cell": {"a": 3.578, "c": 14.746}, "sites": [["Ni", "2a", 0, 0, 0], ["Au", "2c", "1/3", "2/3", 0.25], ["Se", "4f", "1/3", "2/3", 0.086]], "relaxed_in": "r²SCAN", "starting_structure": "a calculated one from the Alexandria database"}, "ground_state": {"method": "r²SCAN", "program": "our DFT code", "energy_above_hull_meV_per_atom": 20, "magnetic_order": "antiferromagnetic"}, "notes_on_the_results": {"notes": ["By Löwdin's projections, Au's d orbitals hold 9.69 electrons, and dxy + dx²−y² − (dxz + dyz)/2 − dz² is +0.23, with z along the axis of Vzz. These counts move charge from anions to cations, so they compare only between sites with like neighbours, and to about 0.03 electron. A positive imbalance makes Vzz more positive, but uneven p orbitals, which aren't counted, often outweigh it.", "At Ni and Se, a coarser mesh of k-points may change the gradient by up to a quarter, or by 0.04 × 10²¹ V/m² where it is small."]}, "run_times": {"this_property": ["Our DFT code, r²SCAN single point with electric field gradients, 2 runs (8 atoms, spin-polarised, 800 eV cutoff): 2.2 min (1,620 k-points) and 4.9 min (3,174 k-points) on 16 vCPUs (Intel Xeon).", "Our DFT code, r²SCAN single point (8 atoms, 784 k-points, spin-polarised): 30 s on 16 vCPUs (AMD EPYC).", "Together these used 2.0 vCPU-hours."]}}